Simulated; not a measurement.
{"formula": "HfZrRhPd", "space_group": "F-43m", "property": "plasma frequency and Fermi velocity", "method": {"name": "r²SCAN", "program": "The DFT code and BoltzTraP2 26.3.1", "known_error": "In our tests on 28 metals, its plasma frequencies missed the measured ones by 13% in the median and were mostly too high, most of all in the magnets Fe and FeSn, at 1.7 and 2.6 times the measured."}, "notes": ["BoltzTraP2 interpolated the bands from 256 irreducible k-points. The sums over the Fermi surface are at 300 K, without spin–orbit coupling. The plasma frequency is Drude's, unscreened. All electrons are taken to have one mean free path λ, which isn't calculated. Correlations that make electrons heavier are left out."], "values": {"plasma_frequency_eV": 5.95, "rms_fermi_velocity_1e5_m_per_s": 5.46, "resistivity_times_mean_free_path_1e-16_ohm_m2": 7.68}, "structure": {"cell": {"a": 6.591}, "sites": [["Hf", "4a", 0, 0, 0], ["Zr", "4b", 0.5, 0.5, 0.5], ["Rh", "4c", 0.25, 0.25, 0.25], ["Pd", "4d", 0.75, 0.75, 0.75]], "relaxed_in": "r²SCAN", "starting_structure": "a calculated one from the Alexandria database"}, "ground_state": {"method": "r²SCAN", "program": "dft", "energy_above_hull_meV_per_atom": 103, "magnetic_order": "none"}, "notes_on_the_results": {"notes": ["On their own k-mesh, these sums have 0.81 states per eV and atom at the Fermi level."]}, "run_times": {"this_property": ["r²SCAN single point with band energies, 5 runs (4 atoms, 9×9×9 k-mesh): from 16 s (bands at 45 k-points) to 34 s (bands at 320 k-points) on 4 vCPUs (Intel Xeon), summing to 2.1 min.", "BoltzTraP2, band interpolation and Boltzmann transport, 3 runs (4 atoms, 4 bands): from 5 s (45 irreducible k-points) to 8 s (256 irreducible k-points) on 4 vCPUs (AMD EPYC), summing to 19 s.", "Together these used 9.6 vCPU-minutes."]}}